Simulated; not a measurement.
{"formula": "WMo2O8", "space_group": "P-1", "property": "phonon spectrum", "method": {"name": "harmonic phonons by finite displacements in r²SCAN+U+rVV10", "program": "Our DFT code for the forces and phonopy 4.13 for the interpolation, with our own scripts for the force constants and sums", "known_error": "In our tests of r²SCAN, 11 of 136 crystals with a measured structure had an imaginary mode, and in 7 crystals whose lowest mode was at 20i to 73i cm⁻¹, VASP's lay within 9 cm⁻¹ of it."}, "notes": ["The force constants are from frozen waves at 8 distinct wavevectors, on a superlattice that is at least 10 Å across.", "The zone's boundary is listed only where a wave doubles the cell.", "The dispersion's lines are in the reciprocal axes of the conventional cell, and run from Γ up to the wave that doubles the primitive cell. A point with * is interpolated, which is least sure for the lowest branches, and can make a real mode imaginary. Without the LO–TO splitting, its longitudinal modes may be too low at ζ = 0, and any interpolated point is less sure.", "A negative frequency is an imaginary one.", "Wavevectors q are in the reciprocal axes of the conventional cell.", "The values leave out spin–orbit coupling.", "The remaining notes are on the crystal's structure and ground state.", "The crystal's structure is within 0.1 Å of space group C2/m.", "The magnetic orders were compared without spin–orbit coupling, which is strong on W, and can change which is lowest.", "r²SCAN+U+rVV10 can choose the wrong magnetic order, or give one to a crystal that really has none.", "With a U, an order of the d orbitals can distort a crystal far more than it really does."], "caution": "Some of these results are doubtful; see the notes after them.", "values": {"has_imaginary_modes": null, "most_imaginary_frequency_cm-1": null, "most_imaginary_at": null, "highest_frequency_cm-1": null, "optical_frequencies_at_gamma_cm-1": null, "frequencies_at_zone_boundary_cm-1": null, "dispersion_cm-1": null, "density_of_states": null, "mean_frequency_cm-1": null, "zero_point_energy_meV_per_atom": null, "vibrational_entropy_J_per_K_mol_atoms": null, "isochoric_heat_capacity_J_per_K_mol_atoms": null}, "structure": {"cell": {"a": 5.338, "b": 5.499, "c": 5.531, "alpha": 65.94, "beta": 86.72, "gamma": 86.74}, "sites": [["W", "1a", 0, 0, 0], ["Mo", "2i", 0.3134, 0.6455, 0.6482], ["O", "2i", 0.1689, 0.8617, 0.3494], ["O", "2i", 0.1725, 0.3371, 0.8728], ["O", "2i", 0.2727, 0.838, 0.847], ["O", "2i", 0.3632, 0.385, 0.3968]], "relaxed_in": "r²SCAN+U+rVV10 (U = 3 eV on W and 2.7 eV on Mo)", "starting_structure": "a calculated one from the Open Quantum Materials Database"}, "ground_state": {"method": "r²SCAN+U+rVV10", "program": "our DFT code", "energy_above_hull_meV_per_atom": 147, "magnetic_order": "ferromagnetic", "kind_of_order_is_decided_in_this_method": false}, "notes_on_the_results": {"notes": ["With so small a gap the electrons are smeared by 0.15 eV, as a metal's are, which can put some of them across it.", "The band gap in r²SCAN+U+rVV10 is too small for Born charges, so the LO–TO splitting is left out near Γ, and the top of each band of modes may be too low. So may the highest frequency, and any gap between the bands may be too wide or not be real.", "There are imaginary modes at 6 of the 8 wavevectors that were calculated. The lowest calculated mode is 600i cm⁻¹ at q = (1/2, 1/2, 0). It has 93% of its kinetic energy on O. O moves furthest. So the crystal, as calculated, would distort at 0 K. But the noise in the force constants is put at 1.06 eV/Å², far above the usual. With a Hubbard U that can mean that the slightest shifts rearrange the electrons, so that the forces aren't proportional to them. The size of that frequency then means little.", "The sums over the modes don't count as values, since they need every mode to be real. With every imaginary mode, which is 5.4% of all, taken as a real one of the same size, the sums over the zone give a mean frequency of 375 cm⁻¹, a zero-point energy of 69.8 meV per atom, and at 298 K an entropy of 20.5 and a heat capacity of 18.7 J/(K·mol of atoms).", "With a Hubbard U, so large an imaginary mode, beside unusually noisy force constants, may mean that the electrons' calculated state is itself unstable, or nearly so, to an order of charges or orbitals that its cell or symmetry leaves out. It then doesn't show that the real crystal distorts. So none of its frequencies counts as a value.", "The forces are those of its calculated ferromagnetic order at 0 K.", "Its d or f orbitals are ordered, and how its modes split depends on which of their states the search found.", "The remaining notes are on the crystal's structure and ground state.", "The crystal's relaxation began in space group P-3m1 with 11 atoms in the primitive cell, and didn't keep that symmetry.", "The crystal's strongest bonds, judged by their lengths, formed layers before its relaxation, and now form a three-dimensional network.", "The magnetic order is undecided, since the states that were compared may fill their orbitals differently.", "The gap in r²SCAN+U+rVV10 may be too narrow, but a U on Mo or W can also open a gap in a crystal that is really a metal."]}, "run_times": {"this_property": ["Our DFT code, r²SCAN+U+rVV10 single point, 163 runs (spin-polarised): from 32 s (11 atoms, 8×8×8 k-mesh) to 5.1 min (22 atoms, 256 k-points) on 16 vCPUs (AMD EPYC), summing to 6.1 h.", "phonopy, phonon spectrum and thermal properties from given force constants (11 atoms): 2 s on 4 vCPUs (AMD EPYC).", "phonopy, phonon density of states from given force constants (11 atoms): 1 s on 4 vCPUs (AMD EPYC).", "phonopy, phonon dispersion from given force constants (11 atoms): 2 s on 4 vCPUs (AMD EPYC).", "Together these used 98 vCPU-hours."]}}